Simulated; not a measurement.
{"formula": "Ti3Rh4Cu", "space_group": "P4/mmm", "property": "orbital make-up of the electronic states", "method": {"name": "r²SCAN, with Löwdin's projections of the states", "program": "our DFT code", "known_error": "In our tests on 61 crystals, our DFT code and VASP agreed within 0.05 eV on a centre and 1 point on a share nine times in ten, but another choice of orbitals often changes a share by 10 to 60% of itself, and typically moves a centre by 0.1 eV, or by 0.3 for an early metal's d and 0.7 for a metal's p."}, "notes": ["Our DFT code projects the states on free atoms' orbitals, made orthogonal by Löwdin's method, and our own script averages over energy, so counts and shares are approximate.", "A shell's centre is the mean energy of the middle 80% of its filled states, over all its element's atoms, and its marks are the means around their 10% and 90% points. Its count includes its share of the bonds, so a formally empty shell has one too.", "Energies are from the Fermi level, and states are counted down to −12 eV, or −17 for Ti 3d. A shell may have gaps between its marks, so its centre is a mean and needn't be a level. Weight in a distant band can pull a mark far out, and the centre too.", "Densities of states are of both spins, and are converged to about 5%, except beside narrow peaks and in dips. Those at the Fermi level are averaged over about 0.1 eV, so beside a steep edge they take in its tail.", "The rest of the states lies in shells that aren't named, such as most elements' outer s, or in no orbital, as between the atoms. Most metals' empty p shells aren't projected on, so their neighbours' counts and shares take in part of that weight."], "structure": {"cell": {"a": 4.321, "c": 6.054}, "sites": [["Ti", "1a", 0, 0, 0], ["Ti", "1b", 0, 0, 0.5], ["Ti", "1c", 0.5, 0.5, 0], ["Rh", "4i", 0, 0.5, 0.246], ["Cu", "1d", 0.5, 0.5, 0.5]], "relaxed_in": "r²SCAN", "starting_structure": "a calculated one from the Alexandria database"}, "values": {"filled_shells": {"Ti 3d": {"electrons_per_atom": 2.7, "centre_eV": -3.11, "lower_mark_eV": -5.1, "upper_mark_eV": -0.7}, "Rh 4d": {"electrons_per_atom": 8.3, "centre_eV": -3.51, "lower_mark_eV": -5.1, "upper_mark_eV": -1.6}, "Cu 3d": {"electrons_per_atom": 9.7, "centre_eV": -2.64, "lower_mark_eV": -4.3, "upper_mark_eV": -1.4}}, "states_at_the_fermi_level_per_eV_per_atom": 0.65, "mean_states_per_eV_per_atom_in_ranges_from_the_fermi_level": {"−1.5 to 0 eV": 0.62, "−0.3 to 0 eV": 0.41, "0 to 0.3 eV": 1.02, "0 to 1.5 eV": 1.38}, "shares_at_the_fermi_level_percent": {"Ti 3d": 49, "Rh 4d": 39, "Cu 3d": 1, "the rest": 11}, "states_at_the_fermi_level_per_eV_per_atom_of_its_element": {"Ti 3d": 0.86, "Rh 4d": 0.51, "Cu 3d": 0.067}}, "ground_state": {"method": "r²SCAN", "program": "our DFT code", "energy_above_hull_meV_per_atom": 28, "magnetic_order": "none"}, "notes_on_the_results": {"notes": ["Within 1.5 eV of the Fermi level the density of states, per eV and atom and averaged over about 0.1 eV, is highest (1.84) at +0.75 eV. Within 1.5 eV of the Fermi level it is lowest (0.22) at −0.35 eV.", "The remaining notes are on the crystal's structure and ground state.", "The crystal lies 28 meV per atom above another structure of this formula, one built by analogy with a form of Ti₃Co₄Cu, in space group R-3m."]}, "run_times": {"this_property": ["Our DFT code, r²SCAN single point with density of states (8 atoms, 384 k-points, 2,475-point k-mesh for the density of states): 39 s on 4 vCPUs (AMD EPYC)."]}}